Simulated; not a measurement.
{"formula": "FrPd2Sb", "space_group": "Pmmn", "property": "relaxed structure and formation energy", "method": {"name": "r²SCAN+rVV10", "program": "dft", "known_error": "On compounds with a large volume per atom in our tests, it missed measured formation enthalpies by 0.06 eV per atom and volumes by 1.7% on average."}, "notes": ["A learned potential took the relaxation's first steps, and DFT finished it. No distortion of lower symmetry was looked for, except any that an order of spins or orbitals brings, so the crystal may be unstable against one.", "The values with spin–orbit coupling rest on a further run, with no atom moved. All the others leave it out.", "The hull is built from a list of measured and predicted phases of these elements, in the same method. Most of those were relaxed by a learned potential and then loosely by DFT, which in a few left the potential's cell as it was.", "The states at the Fermi level are averaged over about 0.1 eV.", "Our list of phases has no other structure of this formula, so none was compared.", "Nearly all the compounds of Fr from which the hull is built are copies of like elements' compounds, so a missing competing phase is likelier than usual.", "Francium has no stable isotope, so this crystal is radioactive."], "structure": {"origin_choice": 2, "cell": {"a": 4.583, "b": 7.346, "c": 6.994}, "sites": [["Fr", "2a", 0.25, 0.25, 0.1107], ["Pd", "4e", 0.25, 0.0625, 0.5899], ["Sb", "2b", 0.25, 0.75, 0.3998]], "relaxed_in": "r²SCAN+rVV10", "before_relaxation": {"source": "a guess, made by putting other elements into another crystal's structure, with its cell estimated from like compounds, by learned potentials and a fit to DFT's volumes", "space_group": "Pmmn", "origin_choice": 2, "cell": {"a": 4.627, "b": 7.444, "c": 7.025}, "sites": [["Fr", "2a", 0.25, 0.25, 0.108], ["Pd", "4e", 0.25, 0.0627, 0.5841], ["Sb", "2b", 0.25, 0.75, 0.3903]]}}, "values": {"formation_energy_eV_per_atom": -0.457, "energy_above_hull_meV_per_atom": 0, "band_gap_eV": 0.0, "states_at_fermi_level_per_eV_per_atom": 0.42, "unenhanced_sommerfeld_coefficient_mJ_per_K2_per_mol_of_atoms": 1.0, "density_g_per_cm3": 7.86, "volume_Å3_per_atom": 29.44, "magnetic_order": "none", "formation_energy_with_spin_orbit_eV_per_atom": -0.458, "band_gap_with_spin_orbit_eV": 0.0, "states_at_fermi_level_with_spin_orbit_per_eV_per_atom": 0.43, "dimensions_of_bonding": 3, "is_polar": false, "nearest_neighbours_Å": {"Pd–Sb": 2.65, "Fr–Pd": 3.62}, "neighbours": {"Fr": "8 Pd (2 at 3.62, 4 at 3.86 and 2 at 3.89 Å), 6 Sb (2 at 4.12, 2 at 4.19 and 2 at 4.24 Å) and 6 Fr (2 at 4.58 and 4 at 4.60 Å)", "Pd": "3 Sb (1 at 2.65 and 2 at 2.67 Å), 3 Pd (1 at 2.75 and 2 at 2.77 Å) and 4 Fr (1 at 3.62, 2 at 3.86 and 1 at 3.89 Å)", "Sb": "6 Pd (2 at 2.65 and 4 at 2.67 Å) and 6 Fr (2 at 4.12, 2 at 4.19 and 2 at 4.24 Å)"}, "lowest_mixture_of_other_formulas": [{"formula": "Pd20Sb7", "space_group": "R-3", "share_of_atoms": 0.6, "formation_energy_eV_per_atom": -0.451, "structure_is_from": "the Materials Project"}, {"formula": "Fr3Sb", "space_group": "Fm-3m", "share_of_atoms": 0.333, "formation_energy_eV_per_atom": -0.488, "structure_is_by_analogy": true}, {"formula": "Pd5Sb", "space_group": "C2/m", "share_of_atoms": 0.067, "formation_energy_eV_per_atom": -0.324, "structure_is_by_analogy": true}], "energy_above_that_mixture_meV_per_atom": -2}, "notes_on_the_results": {"notes": ["The formation energy is relative to bcc Fr (a calculated form, as the solid has never been made), fcc Pd (ferromagnetic in r²SCAN+rVV10, unlike the real metal; the moments lower that metal by about 10 meV per Pd atom) and rhombohedral Sb.", "The relaxed crystal is itself among the listed phases, one built by analogy with a form of CsPd₂Sb.", "No lower state came from starting with parallel spins."]}, "run_times": {"relaxation_and_ground_state": ["The learned potential PET-MAD, first guess at the structure, which DFT may not use (8 atoms): 9 s on 4 vCPUs (Intel Xeon).", "r²SCAN+rVV10 single point, 4 runs (8 atoms): from 12 s (144 k-points, light settings) to 39 s (144 k-points, spin-polarised, light settings) on 4 vCPUs (AMD EPYC), summing to 1.8 min.", "r²SCAN+rVV10 single point (8 atoms, 400 k-points): 12 s on 16 vCPUs (AMD EPYC).", "r²SCAN+rVV10 relaxation (8 atoms, 160 k-points, 7 steps): 37 s on 16 vCPUs (AMD EPYC).", "r²SCAN+rVV10 single point with band energies (8 atoms, 180 k-points, bands at 190 k-points): 14 s on 16 vCPUs (AMD EPYC).", "r²SCAN+rVV10 single point with density of states (8 atoms, 108 k-points, 864-point k-mesh for the density of states): 12 s on 16 vCPUs (AMD EPYC).", "r²SCAN+rVV10+SOC single point with density of states (8 atoms, 108 k-points, 864-point k-mesh for the density of states): 1.8 min on 16 vCPUs (AMD EPYC).", "Together these used 56 vCPU-minutes."]}}